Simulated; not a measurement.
{"formula": "NaGdFeH6", "space_group": "F-43m", "property": "band gap", "method": {"name": "HSE06, without phonons or spin–orbit coupling", "program": "dft", "known_error": "In our tests on eight compounds of Cr, Fe, Co or Ni without moments, HSE06's gap was always wider than the measured one, by 0.5 to 2.3 eV, about as much as it lay above plain r²SCAN's."}, "notes": ["The least direct gap is taken within one spin.", "If this gap lies between the filled and the empty d levels of Fe, HSE06 may overstate it, since in pyrite it sets such levels over 1 eV farther apart than GW does (Zhang and Jiang, 2021, Front. Chem. 9, 747972).", "HSE06's band edges were sought on its k-mesh, at points where the ground state's bands lie at or near their edges, and where its own levels pointed to a narrower gap. So a place that symmetry doesn't fix is usually taken from those bands, and is only rough.", "HSE06 with spin–orbit coupling isn't set up here for magnets.", "Coordinates of k are in the reciprocal axes of the conventional cell.", "The remaining notes are on the crystal's structure and ground state.", "r²SCAN can choose the wrong magnetic order, or give one to a crystal that really has none."], "values": {"band_gap_eV": 3.8, "gap_type": "indirect", "valence_top_at": "near k = (0.65, 0.65, 0)", "conduction_bottom_at": "X", "least_direct_gap_eV": 3.88, "least_direct_gap_at": "X", "band_gap_with_spin_orbit_eV": null}, "structure": {"cell": {"a": 6.843}, "sites": [["Na", "4a", 0, 0, 0], ["Gd", "4b", 0.5, 0.5, 0.5], ["Fe", "4c", 0.25, 0.25, 0.25], ["H", "24g", 0.0184, 0.25, 0.25]], "relaxed_in": "r²SCAN", "starting_structure": "a calculated one, made by putting other elements into a structure from the Materials Project or the Crystallography Open Database and relaxing it with the learned potential PET-OMat"}, "ground_state": {"method": "r²SCAN", "program": "dft", "energy_above_hull_meV_per_atom": 0, "band_gap_eV": 2.01, "magnetic_order": "ferromagnetic"}, "notes_on_the_results": {"notes": ["Both edges belong to the majority spin."]}, "run_times": {"this_property": ["HSE06 single point with band energies (9 atoms, 5×5×5 k-mesh, bands at 5 k-points, spin-polarised): 13 s on 16 vCPUs (AMD EPYC)."]}}